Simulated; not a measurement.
{"formula": "Sc4RhZn2In", "space_group": "R-3m", "property": "Bader charges", "method": {"name": "r²SCAN, with Bader's analysis of the density", "program": "our DFT code", "known_error": "In our tests on over 100 crystals, our DFT code's and VASP's mean charges of an element differed by 0.01 e in the median, and by about 0.3 e at most, in perchlorates, where our DFT code's match a calculation with all the electrons."}, "notes": ["Sites are numbered by element in the order of the structure's list, and are given only where an element's atoms differ by 0.05 e or more.", "A Bader charge is not an oxidation state: in a salt it's usually smaller, and in an alloy it also counts how the atoms share the space.", "Our own script averages the atoms' charges, and gives any maximum of the density on a bond between two like atoms of a non-metal or metalloid to those atoms.", "Electrons between the atoms, as in an electride, count as an atom's unless the density has a maximum there."], "values": {"mean_charges_e": {"Sc": 1.47, "Rh": -2.32, "Zn": -1.08, "In": -1.4}, "charges_of_unlike_sites_e": {"Sc1": 1.44, "Sc2": 1.5}, "mean_basin_volumes_Å3": {"Sc": 11.9, "Rh": 29.4, "Zn": 22.5, "In": 29.6}}, "structure": {"cell": {"a": 4.76, "c": 23.148}, "sites": [["Sc", "6c", 0, 0, 0.1163], ["Sc", "6c", 0, 0, 0.3689], ["Rh", "3a", 0, 0, 0], ["Zn", "6c", 0, 0, 0.2467], ["In", "3b", 0, 0, 0.5]], "relaxed_in": "r²SCAN", "starting_structure": "a calculated one from the Alexandria database"}, "ground_state": {"method": "r²SCAN", "program": "our DFT code", "energy_above_hull_meV_per_atom": 19, "magnetic_order": "none"}, "run_times": {"this_property": ["Our DFT code, r²SCAN single point with Bader charges (8 atoms, 784 k-points): 21 s on 4 vCPUs (AMD EPYC)."]}}